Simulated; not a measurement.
{"fragment": "MoBr4", "formula": "MoBr4", "covered_by": "N(CH3)2*, 5 in the cell, or 3.7 a nm²", "face": "Mo₃Si(110)", "about": "Part of a network of reactions for the thermal atomic layer deposition of Mo3Si on itself. The slab was cut from the crystal at rev-vdW-DF2's lattice (a = 4.891 Å), and is 6.7 Å thick, with its lowest 44% of atoms held and Si outermost. In rev-vdW-DF2 it had the lowest surface energy of 15 endings of 5 low-index faces that aren't polar, each in its smallest cell, at chemical potentials midway between those of the film's equilibria with its two neighbouring solids. In rev-vdW-DF2's tests of this slab with Cl, CO and an adatom, a finer k-mesh than the energies' moved an energy of adsorption by up to 0.008 eV (0.5%), a wider cell (where the site was the same) by 0.005 eV (0.3%), and more held layers by 0.05 eV (3.1%), where the percentages are of those energies' mean size.", "method": "Plane-wave PAW DFT in our DFT code. rev-vdW-DF2 made the structures and vibrations, from starts that learned potentials proposed, and r²SCAN+rVV10, optB88-vdW and RPBE are single points on those structures. optB88-vdW is close kin to rev-vdW-DF2, so their agreement shows little. RPBE has no dispersion, so it binds large fragments too weakly, to the slab and to each other. A star marks what is adsorbed. Energies are electronic, with no zero-point energy unless they say so. PET-MAD ran with D3 dispersion. The slab is Mo48Si24, with its lowest 32 atoms held, in a cell of 1.35 nm² by 22.5 Å, with a dipole correction. Its k-mesh is 2×2 shifted for structures and 3×3 shifted for energies, which are extrapolated from a Gaussian smearing of 0.2 eV. Each energy had a search for lower electronic states. rev-vdW-DF2's also tested for a magnet, and the other methods have spin only where it found one. In a bond or a structure the slab's atoms are marked (s) and the layer's (l), and z is from the slab's highest atom under the layer alone. Atoms count as bonded within 1.22 times the sum of their covalent radii plus 0.1 Å, and hollows of different stacking aren't told apart. Wavenumbers are with the slab held still, so by the reduced mass the stretch of a bond to one of its atoms is too low, by up to about half where that atom is much the lighter. The layer is held still too, so the stretch of a heavy atom's bond to one of its light atoms can be several times too low. The layer's copies are spectators, and whatever the equation names is added to them. Every structure has that same count, which stay whole on the slab but are arranged anew, and its energy is taken against the layer alone, as its own search arranged it, which needn't be the lowest way. What is added can squeeze the spectators into the rest of a small cell, which can cost more than on a wide face at this coverage. Only a metal atom that is added, bare or in a complex, may bond to spectators, and not if one of its ligands is their like. Any other bond to one counts as another species, and so as another step. Whether such a layer would form, or last at a process's temperature, isn't tested here.", "the_layer_alone_in_rev-vdW-DF2": {"copies_by_their_bonds": {"N to 1 Mo and 1 Si": 3, "N to 1 Si": 2}}, "known_errors": ["Against 9 binding energies of H, O and small molecules on Ru, Rh and Ir, derived from measurements, the mean absolute error was 0.33 eV (29% of the mean size) in rev-vdW-DF2, 0.49 (43%) in r²SCAN+rVV10, 0.33 (29%) in optB88-vdW and 0.29 (25%) in RPBE. In rev-vdW-DF2, all of them were too strong. RPBE's error is mostly that of NH₃ and two alkanes, which it binds too weakly or not at all. In rev-vdW-DF2, 7 differences between them of over 0.2 eV (0.61 on average) were 25% off, and 100% had the right sign. So rev-vdW-DF2 missed our pass mark (0.2 eV and 25%, with differences under 50% off and 85% right in sign). Trends between faces are barely tested. No measured case had a halogen, a precursor or a large ligand, or was on Mo or a compound.", "In all 26 whole reactions that were checked against tabulated enthalpies (of metal halides, carbonyls and RuO₄), all four methods put the way from the gaseous precursor to the film too far uphill, by a mean 1.6 to 1.9 eV a molecule (47% to 57% of the mean size). Their spread doesn't show this error, and how it's shared among the steps is unknown.", "That check is of clean faces. Among spectators only two values were checked, water's binding among O on Ru and CO's barrier to burning among O on Rh (with 0.44 of a layer, against the measured 0.5), and the mean absolute error was 0.18 eV (20% of the mean size) in rev-vdW-DF2, 0.33 (37%) in r²SCAN+rVV10, 0.18 (21%) in optB88-vdW and 0.27 (30%) in RPBE. These are too few for a pass.", "A lower arrangement may exist. A fragment that is no step's reactant has seldom had such a start.", "Of 161 random states and tops on covered faces, a search twice as long from another seed found one lower by over 0.1 eV for 29 (18%), by 1.12 eV at most, and only a higher one for 25. It found one for 1 of the 2 that had none.", "In 14 random cases with no spin in the narrower cells, VASP's r²SCAN+rVV10 gave the saddles' heights over their two ends within 0.008 eV of this program's on average (1.0% of their mean size), and 0.04 eV at worst."], "search": "The learned potential PET-MAD relaxed 56 starts, and then 32 changes to the lowest. The starts brought the free molecule down onto the layer or into a hole in it, or took its poses from the clean face, so a lower form may lie behind a barrier. Some were set aside, as it broke up (4 starts). Another learned potential relaxed the lowest again. DFT relaxed 6 of the proposed structures. The given state is from one that was taken from the path of a step.", "reaction": "MoBr4(g) → MoBr4*", "its_energy_eV": {"covered": {"rev-vdW-DF2": -2.25, "r²SCAN+rVV10": -2.19, "optB88-vdW": -2.14, "RPBE": 0.87, "range": "3.12 eV, 168% of their mean size (0.11 eV without RPBE)", "signs": "differ, but only by RPBE's"}, "clean": {"rev-vdW-DF2": -3.6, "r²SCAN+rVV10": -3.33, "optB88-vdW": -3.52, "RPBE": -1.73}}, "rise_from_the_clean_face_eV": {"rev-vdW-DF2": 1.35, "r²SCAN+rVV10": 1.14, "optB88-vdW": 1.38, "RPBE": 2.6, "range": "1.46 eV, 90% of their mean size (0.24 eV without RPBE)", "signs": "agree"}, "in_rev-vdW-DF2": {"bonded": "Mo to 4 Mo and 2 Si; Br to 1 Mo and 1 Si; Br to 1 Si; Br to 1 Mo", "bonded_on_the_clean_face": "Mo to 3 Mo and 1 Si; Br to 1 Mo (×2); Br to 1 Si (×2)", "bonds_to_the_slab_Å": {"Mo1–Si(s)": [2.5, 2.54], "Mo1–Mo(s)": [2.82, 2.96, 3.46, 3.46], "Br2–Mo(s)": [2.66], "Br2–Si(s)": [2.77], "Br4–Si(s)": [2.77], "Br5–Mo(s)": [2.59]}, "own_bonds_Å": {"Mo1–Br2": 2.54, "Mo1–Br3": 2.69, "Mo1–Br4": 2.75, "Mo1–Br5": 2.61}, "bader_charge_e": -1.07, "bader_charges_e": {"Mo1": 0.79, "Br2": -0.41, "Br3": -0.53, "Br4": -0.5, "Br5": -0.42}, "work_function_eV": {"the_layer_alone": 3.42, "with_it": 4.43}, "wavenumbers_cm-1": "41 55 68 74 84 101 110 115 127 149 160 177 181 207 232", "to_the_nearest_spectators_Å": ["Br3–H(l) 2.58", "Br3–H(l) 2.80", "Br2–C(l) 3.24"], "structure_Å": "Mo1 0.00 0.00 1.03; Br2 0.36 -2.38 1.83; Br3 1.29 0.35 3.36; Br4 -2.19 -0.22 2.67; Br5 -0.47 2.47 1.73; Mo(s) -0.18 0.32 -1.77; Mo(s) 1.81 -1.13 -1.69; Mo(s) 0.21 2.97 -0.72; Mo(s) -0.54 -2.36 -0.68; Si(s) 1.97 1.03 -0.12; Si(s) -2.24 -0.43 -0.09; Si(s) 1.84 -3.40 -0.28; H(l) 3.42 -0.88 2.56; H(l) 3.31 2.17 2.69; C(l) -1.85 -4.51 2.85"}, "doubts": ["Some of these results are doubtful; see the notes after them."], "notes_on_the_results": {"doubts": ["On PET-MAD 58 of 112 starts of MoBr4* on the clean face broke up, so it may split as it lands. Its state is only the lowest that stayed whole."]}, "run_times": ["a search for a fragment's layers with the learned potential PET-MAD (162 atoms): 3,865 s on 16 vCPUs (AMD EPYC).", "anneals by molecular dynamics, and relaxations with a learned potential, and not DFT (117 atoms): 123 s on one shared H100.", "relaxations with a learned potential, and not DFT, 2 runs (117 to 122 atoms): 2 s each on one shared H100.", "rev-vdW-DF2 relaxation of a slab in our DFT code, 11 runs (117 to 122 atoms): 133 to 776 s each on 16 vCPUs (AMD EPYC, Intel Xeon).", "rev-vdW-DF2 single point on a slab in our DFT code, with a search for lower electronic states, 6 runs (117 to 122 atoms): 31 to 382 s each on 16 vCPUs (AMD EPYC).", "a search for a fragment's poses with the learned potential PET-MAD (77 atoms): 1,375 s on 16 vCPUs (AMD EPYC).", "a search for a fragment's poses among spectators with the learned potential PET-MAD (122 atoms): 1,703 s on 16 vCPUs (Intel Xeon).", "r²SCAN+rVV10 single point on a slab in our DFT code, with a search for lower electronic states, 3 runs (117 to 122 atoms): 188 to 651 s each on 16 vCPUs (AMD EPYC, Intel Xeon).", "optB88-vdW single point on a slab in our DFT code, with a search for lower electronic states, 3 runs (117 to 122 atoms): 50 to 106 s each on 16 vCPUs (AMD EPYC, Intel Xeon).", "RPBE single point on a slab in our DFT code, with a search for lower electronic states, 3 runs (117 to 122 atoms): 49 to 69 s each on 16 vCPUs (AMD EPYC, Intel Xeon).", "rev-vdW-DF2 force constants of an adsorbate by finite differences in our DFT code (122 atoms): 378 s on 16 vCPUs (AMD EPYC).", "rev-vdW-DF2 relaxation with a molecule's height held in our DFT code, with the learned potential PET-MAD choosing the steps, 2 runs (122 atoms): 889 to 1,161 s each on 16 vCPUs (Intel Xeon).", "rev-vdW-DF2 single point on a slab in our DFT code, with a search for lower electronic states (122 atoms): 213 s on 32 vCPUs (AMD EPYC).", "r²SCAN+rVV10 single point on a slab in our DFT code, with a search for lower electronic states (122 atoms): 247 s on 32 vCPUs (AMD EPYC).", "optB88-vdW single point on a slab in our DFT code, with a search for lower electronic states (122 atoms): 146 s on 32 vCPUs (AMD EPYC).", "RPBE single point on a slab in our DFT code, with a search for lower electronic states (122 atoms): 124 s on 32 vCPUs (AMD EPYC)."]}